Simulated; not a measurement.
{"formula": "Pb2Pd(SeO3)2Cl2", "space_group": "P2_1/c", "property": "refractive index and optical absorption", "method": {"name": "r²SCAN by independent particles, moved to HSE06's gap, without excitons, local fields, phonons or spin–orbit coupling", "program": "dft", "known_error": "In our tests on 54 crystals with direct gaps over 1.2 eV, it missed the refractive index measured below the gap by 3% on average, while Abbe numbers were about a quarter too high, and absorption near the edge was often only half the measured."}, "notes": ["If p, d or f levels of Pb form a band edge, spin–orbit coupling mixes them, which can brighten a weak or forbidden transition, though not one that parity forbids, and can shrink the spread between polarisations.", "If this gap lies between the filled and the empty d levels of Pd, excitations within that shell can absorb light far below it.", "The onsets share the error of HSE06's gap. We have no test on such crystals, and in our tests on nine compounds of Pd, Pt or Ir without moments, none an oxide, fluoride or chloride, HSE06 missed the measured gap by 0.3 eV on average, either way.", "In our tests on five halides of Tl or Pb, HSE06's gap with the coupling was 0.4 to 1.0 eV narrower than the measured one.", "Coordinates of k are in the reciprocal axes of the conventional cell.", "The remaining notes are on the crystal's structure and ground state.", "In our tests on compounds of Rh, Ir, Pd, Pt or Au with oxygen or a halogen, the gap in r²SCAN was typically 30 to 50% narrower than HSE06's, which may itself be too wide."], "values": {"refractive_index_at_long_wavelengths": 2.06, "electronic_permittivity": 4.24, "refractive_index_at_589_nm": 2.13, "refractive_index_at_589_nm_by_polarisation": {"nearly perpendicular to the bc plane": 2.09, "along b": 2.14, "at 3° from c": 2.16}, "birefringence_at_long_wavelengths": 0.072, "birefringence_at_589_nm": 0.071, "abbe_number": 20, "onset_of_direct_absorption_at_1_per_μm_eV": 3.27, "onset_above_band_gap_eV": 0.25, "onset_of_direct_absorption_at_10_per_μm_eV": 3.63, "direct_absorption_at_589_nm_per_μm": 0, "efficiency_of_an_ideal_solar_cell_0.5_μm_thick_by_direct_absorption_percent": 2.2}, "structure": {"cell": {"a": 8.354, "b": 5.285, "c": 13.144, "beta": 124.04}, "sites": [["Pb", "4e", 0.3365, 0.0591, 0.8063], ["Pd", "2a", 0, 0, 0], ["Se", "4e", 0.2894, 0.0371, 0.5258], ["Cl", "4e", 0.0593, 0.5844, 0.6903], ["O", "4e", 0.1723, 0.2003, 0.5807], ["O", "4e", 0.4309, 0.2348, 0.0242], ["O", "4e", 0.4391, 0.6152, 0.1621]], "relaxed_in": "r²SCAN", "starting_structure": "a calculated one from the Materials Project"}, "ground_state": {"method": "r²SCAN", "program": "dft", "energy_above_hull_meV_per_atom": 0, "magnetic_order": "none"}, "notes_on_the_results": {"notes": ["Every transition is moved up by 1.20 eV, which makes the least direct gap 3.26 eV, as in HSE06. The band gap in HSE06 is 3.02 eV, and without phonons nothing is absorbed between the two.", "The transition across r²SCAN's least direct gap, at the zone-boundary point k = (0.5, 0, 0), is forbidden or nearly so: its Kane energy 2|p|²/m is under 0.01 eV. The first transition at that point whose mean Kane energy is 1 eV or more lies 1.93 eV higher.", "Some polarisation reaches 1 per μm at 3.26 eV, and at 3.38 eV all of them do, a spread of 0.12 eV. The first polarisation lies along b and the last perpendicular to the ab plane, 90° apart.", "Up to 10 eV, the mean ε₂, smoothed, has peaks of 0.99 at 3.7 eV and 5.6 at 6.6 eV.", "Sunlight (AM1.5G) offers 1.7 mA/cm² above the band gap of 3.02 eV, of which a film 500 nm thick on a mirror, with no reflection at its front, absorbs 0.9 by direct transitions. With only the radiative loss of a perfect absorber with that gap, a film's efficiency would be 2.2%.", "Spin–orbit coupling, which is left out, narrows the band gap by 0.06 eV, but hardly changes the least direct one."]}, "run_times": {"this_property": ["HSE06 single point with band energies (26 atoms, 30 k-points, bands at 8 k-points): 48 s on 32 vCPUs (AMD EPYC).", "r²SCAN single point with independent-particle optics, 2 runs (26 atoms, 36 k-points): 41 s (1 k-point for the optics, 51 empty bands) and 13 min (105 empty bands) on 4 vCPUs (AMD EPYC).", "Together these used 81 vCPU-minutes."]}}